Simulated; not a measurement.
{"material": "amorphous Mg₀.₉Ga₀.₁O₁.₀₅ on 4H-SiC", "family": "amorphous insulators on GaN and silicon carbide", "design": {"channel": "4H-SiC", "host": "Mg", "guest": "Ga", "share": 0.1, "nitrogen": 0}, "what": "one cell of amorphous Mg₀.₉Ga₀.₁O₁.₀₅", "formula": "Ga6Mg58O67", "method": "Quenched from the melt with the learned potential PET-MAD, which also gave the vibrations, and relaxed with its cell in r²SCAN (our DFT code). The gap with vibrations is from one snapshot, so its difference from the gap at rest is noisy. A gap is at Γ. It passes over one filled level for every 20 anions, and up to as many empty ones that are spread over fewer than ten atoms. The optical permittivity is from r²SCAN in VASP.", "check_against_measurements": {"summary": "Barriers for holes were compared with 18 photoemission values from three groups, mostly of simple oxides on GaN. A change of insulator within one group's values was 0.63 eV off, against 1.03 eV for predicting no change, but among the metal oxides alone it was hardly better than predicting no change. Barriers for electrons failed the same check (1.6 eV off, no better than no change), and oxynitrides, the interface's own dipole and the other properties are unchecked.", "properties": {"barrier for holes": {"bar": "missed, with an error in a change of 0.63 eV, where 0.5 was allowed and predicting no change gives 1.03", "least_change_taken_as_resolved": "0.65 eV"}}, "failed": {"barrier for electrons": "an error in a change of 1.63 eV, against a bar of 0.50 and 1.60 for predicting no change"}}, "known_limit": "Against 12 measured cases on GaN and SiC, ten of this method's conduction edges were within about 0.8 eV, as often high as low. MgO's was about 3 eV too low, and that of an oxide of Al and Ti 1.5 eV too high. So a change in the barrier for electrons between insulators was no better than predicting none.", "caveats": ["By our own rule, a cell is partly crystallised if its cations' strongest Bragg peak is over half a perfect crystal's. Glassy ones have 0.15 to 0.4 of it, and some lie between.", "The hybrid's gaps of these glasses can miss those of real films by about 2 eV either way. Silica's is 9.9 eV against a measured 8.9 (Afanas'ev and Stesmans, 2000), and MgO's barriers on GaN are 2.3 eV for holes and 0.1 for electrons, against a measured 1.2 and 2.8 (Supardan and colleagues, 2019)."], "quench_ps": 13.8, "partly_crystallised": false, "density_g_cm3": 3.124, "optical_permittivity_zz": 2.948, "gap_ev": {"r2scan": 3.057, "hse06": 4.043, "dielectric_dependent_pbe0": 5.617, "dielectric_dependent_pbe0_with_vibrations": 5.536}, "cations": {"Ga": {"anions_around": 4.0, "median_bond_angstrom": 1.854}, "Mg": {"anions_around": 4.483, "median_bond_angstrom": 2.015}}, "largest_force_left_ev_angstrom": 0.03, "structure_from_learned_potential": {"lattice_angstrom": [[11.604, 0.0, 0.0], [0.0, 11.604, 0.0], [0.0, 0.0, 11.604]], "sites_fractional": [["Mg", 0.1353, 0.8712, 0.5538], ["O", 0.9223, 0.6168, 0.3546], ["O", 0.1911, 0.6965, 0.2165], ["Mg", 0.7594, 0.882, 0.2604], ["Mg", 0.9925, 0.8981, 0.7913], ["Mg", 0.3739, 0.1181, 0.8701], ["O", 0.3135, 0.9607, 0.8895], ["O", 0.7027, 0.7209, 0.2664], ["Mg", 0.4113, 0.3002, 0.599], ["O", 0.7799, 0.0054, 0.9105], ["Ga", 0.9031, 0.5424, 0.043], ["Mg", 0.6599, 0.845, 0.5039], ["O", 0.2273, 0.762, 0.9865], ["Ga", 0.5038, 0.8297, 0.6947], ["Mg", 0.1742, 0.926, 0.9741], ["O", 0.7913, 0.9271, 0.4276], ["Mg", 0.8375, 0.3042, 0.0704], ["Mg", 0.2402, 0.4317, 0.4384], ["O", 0.6755, 0.1047, 0.7003], ["Mg", 0.743, 0.1138, 0.4847], ["Mg", 0.4558, 0.8927, 0.9517], ["Mg", 0.9306, 0.016, 0.3553], ["O", 0.8884, 0.43, 0.9314], ["Mg", 0.7422, 0.7048, 0.6898], ["O", 0.0364, 0.8778, 0.396], ["O", 0.0957, 0.5944, 0.8752], ["Mg", 0.7081, 0.3842, 0.283], ["O", 0.425, 0.3234, 0.0338], ["O", 0.0326, 0.54, 0.1308], ["O", 0.6559, 0.2647, 0.5196], ["O", 0.0086, 0.2555, 0.6902], ["O", 0.3116, 0.4394, 0.2789], ["O", 0.9208, 0.9634, 0.6541], ["O", 0.7833, 0.4082, 0.663], ["O", 0.5171, 0.8936, 0.4258], ["Mg", 0.6924, 0.2667, 0.684], ["O", 0.4482, 0.6703, 0.2954], ["Mg", 0.0649, 0.7135, 0.3396], ["Mg", 0.2732, 0.7674, 0.8147], ["Mg", 0.707, 0.6182, 0.1309], ["Mg", 0.7539, 0.4572, 0.8263], ["O", 0.6524, 0.1091, 0.344], ["Ga", 0.27, 0.8058, 0.1368], ["Mg", 0.5105, 0.0985, 0.6527], ["O", 0.2108, 0.1422, 0.8055], ["O", 0.0711, 0.3481, 0.2618], ["O", 0.2563, 0.4887, 0.0414], ["O", 0.3681, 0.5529, 0.4799], ["O", 0.8844, 0.7632, 0.7818], ["Mg", 0.2935, 0.6137, 0.3223], ["O", 0.2819, 0.8024, 0.489], ["Mg", 0.9447, 0.465, 0.2722], ["Mg", 0.5353, 0.1879, 0.0697], ["O", 0.0323, 0.9909, 0.926], ["Mg", 0.2434, 0.9961, 0.7278], ["Mg", 0.3713, 0.9557, 0.4874], ["O", 0.1695, 0.0426, 0.5727], ["O", 0.8609, 0.0009, 0.1916], ["Mg", 0.4019, 0.3106, 0.2135], ["O", 0.2987, 0.027, 0.3496], ["O", 0.43, 0.1563, 0.5064], ["Mg", 0.139, 0.6284, 0.0332], ["O", 0.4089, 0.8763, 0.1265], ["O", 0.6913, 0.6144, 0.8224], ["Mg", 0.2215, 0.6564, 0.5534], ["O", 0.1924, 0.3704, 0.8459], ["O", 0.5223, 0.7084, 0.5916], ["O", 0.9049, 0.1412, 0.4756], ["Mg", 0.0908, 0.1529, 0.9228], ["Mg", 0.1792, 0.2688, 0.7039], ["O", 0.1859, 0.9455, 0.1446], ["O", 0.4133, 0.9593, 0.6593], ["Mg", 0.7707, 0.7504, 0.9099], ["Mg", 0.4395, 0.7413, 0.4477], ["O", 0.5173, 0.4268, 0.6426], ["Mg", 0.0269, 0.6688, 0.7353], ["O", 0.1489, 0.5741, 0.4167], ["Mg", 0.0315, 0.4434, 0.8337], ["Mg", 0.6596, 0.4323, 0.5462], ["Mg", 0.4322, 0.5736, 0.645], ["Mg", 0.9987, 0.5628, 0.5046], ["Mg", 0.904, 0.0382, 0.0268], ["Mg", 0.9067, 0.8358, 0.5257], ["O", 0.6615, 0.8605, 0.68], ["O", 0.5267, 0.0662, 0.9501], ["O", 0.4502, 0.1463, 0.2085], ["O", 0.0445, 0.72, 0.568], ["Mg", 0.5364, 0.7672, 0.1806], ["O", 0.7782, 0.713, 0.527], ["O", 0.9677, 0.1989, 0.0335], ["O", 0.5404, 0.3584, 0.2952], ["Ga", 0.7681, 0.6401, 0.3857], ["Mg", 0.7702, 0.9728, 0.7406], ["O", 0.2782, 0.6253, 0.707], ["Mg", 0.5321, 0.0044, 0.2948], ["Mg", 0.5463, 0.2214, 0.3976], ["Mg", 0.7538, 0.1323, 0.2156], ["O", 0.004, 0.5042, 0.6734], ["Mg", 0.5477, 0.6589, 0.9059], ["Mg", 0.1695, 0.455, 0.1879], ["O", 0.2466, 0.3057, 0.5485], ["Mg", 0.0734, 0.2074, 0.167], ["O", 0.4336, 0.5159, 0.8685], ["O", 0.6229, 0.9271, 0.1802], ["O", 0.0645, 0.1175, 0.3081], ["O", 0.8356, 0.6807, 0.0416], ["O", 0.6599, 0.3151, 0.8445], ["O", 0.7035, 0.1903, 0.0631], ["O", 0.4423, 0.7703, 0.8264], ["O", 0.148, 0.852, 0.7374], ["Mg", 0.4326, 0.4996, 0.0375], ["Ga", 0.9311, 0.3714, 0.6137], ["Ga", 0.2655, 0.3334, 0.9861], ["O", 0.6729, 0.5123, 0.3995], ["Mg", 0.4955, 0.5144, 0.3523], ["O", 0.9464, 0.4019, 0.4598], ["O", 0.2116, 0.2037, 0.0587], ["Mg", 0.2599, 0.5291, 0.842], ["Mg", 0.0028, 0.1021, 0.604], ["O", 0.6184, 0.8117, 0.9643], ["O", 0.8362, 0.2766, 0.2543], ["O", 0.5488, 0.6109, 0.0767], ["O", 0.4379, 0.2235, 0.7501], ["Mg", 0.1466, 0.9732, 0.3084], ["Mg", 0.9674, 0.255, 0.3689], ["O", 0.7972, 0.4733, 0.1572], ["Mg", 0.6772, 0.1485, 0.8889], ["Mg", 0.2532, 0.1493, 0.4659], ["Mg", 0.66, 0.9607, 0.0229], ["Mg", 0.5044, 0.3721, 0.8107], ["Mg", 0.3246, 0.0413, 0.1783]]}, "structure_after_r2scan": {"lattice_angstrom": [[11.569, 0.123, -0.098], [0.123, 11.747, 0.045], [-0.098, 0.045, 11.347]], "sites_fractional": [["Mg", 0.1437, 0.8315, 0.5559], ["O", 0.9178, 0.6206, 0.3567], ["O", 0.183, 0.7185, 0.2162], ["Mg", 0.7833, 0.8724, 0.2409], ["Mg", 0.9932, 0.8944, 0.7853], ["Mg", 0.3907, 0.1204, 0.8786], ["O", 0.3294, 0.968, 0.8758], ["O", 0.6981, 0.7259, 0.2535], ["Mg", 0.3939, 0.3532, 0.5585], ["O", 0.7842, 0.026, 0.8979], ["Ga", 0.9144, 0.5388, 0.0372], ["Mg", 0.6695, 0.8591, 0.4907], ["O", 0.218, 0.7818, 0.98], ["Ga", 0.5058, 0.8329, 0.6919], ["Mg", 0.184, 0.9693, 0.9601], ["O", 0.8083, 0.9059, 0.411], ["Mg", 0.8377, 0.3028, 0.0904], ["Mg", 0.1672, 0.4036, 0.4079], ["O", 0.6628, 0.1237, 0.656], ["Mg", 0.7369, 0.1537, 0.494], ["Mg", 0.4622, 0.8906, 0.9532], ["Mg", 0.9315, 0.0162, 0.3729], ["O", 0.8906, 0.4265, 0.9287], ["Mg", 0.7189, 0.7082, 0.6854], ["O", 0.0523, 0.8777, 0.4071], ["O", 0.0846, 0.5931, 0.8876], ["Mg", 0.7048, 0.3711, 0.3053], ["O", 0.4225, 0.3037, 0.9976], ["O", 0.042, 0.538, 0.134], ["O", 0.6563, 0.3039, 0.4737], ["O", 0.0068, 0.2516, 0.7244], ["O", 0.3009, 0.4329, 0.2861], ["O", 0.9172, 0.9663, 0.6505], ["O", 0.7782, 0.403, 0.6592], ["O", 0.5219, 0.8613, 0.4038], ["Mg", 0.655, 0.2886, 0.6711], ["O", 0.4347, 0.6479, 0.2966], ["Mg", 0.0615, 0.7156, 0.3438], ["Mg", 0.2703, 0.7646, 0.8132], ["Mg", 0.7118, 0.6061, 0.1319], ["Mg", 0.7487, 0.4515, 0.8261], ["O", 0.6509, 0.0969, 0.3631], ["Ga", 0.265, 0.8196, 0.1296], ["Mg", 0.4879, 0.1155, 0.6268], ["O", 0.2144, 0.1596, 0.8921], ["O", 0.0662, 0.3523, 0.2732], ["O", 0.2694, 0.5139, 0.0429], ["O", 0.3932, 0.5284, 0.501], ["O", 0.8813, 0.7647, 0.7795], ["Mg", 0.2766, 0.603, 0.3075], ["O", 0.2934, 0.7692, 0.4966], ["Mg", 0.9501, 0.4771, 0.2712], ["Mg", 0.5419, 0.1921, 0.0799], ["O", 0.0286, 0.0031, 0.908], ["Mg", 0.2638, 0.9889, 0.7166], ["Mg", 0.3746, 0.9119, 0.4682], ["O", 0.1779, 0.0965, 0.6184], ["O", 0.8889, 0.9979, 0.1942], ["Mg", 0.3741, 0.2993, 0.205], ["O", 0.2934, 0.0156, 0.3659], ["O", 0.4226, 0.1978, 0.4881], ["Mg", 0.1432, 0.64, 0.0432], ["O", 0.4163, 0.8712, 0.1362], ["O", 0.6931, 0.6119, 0.8239], ["Mg", 0.247, 0.614, 0.5545], ["O", 0.1981, 0.3756, 0.8387], ["O", 0.5353, 0.694, 0.6149], ["O", 0.9017, 0.147, 0.4904], ["Mg", 0.041, 0.1705, 0.8842], ["Mg", 0.2087, 0.2503, 0.705], ["O", 0.1956, 0.9684, 0.1376], ["O", 0.4165, 0.9587, 0.6325], ["Mg", 0.7755, 0.7413, 0.9088], ["Mg", 0.4543, 0.6976, 0.4593], ["O", 0.5283, 0.4124, 0.6553], ["Mg", 0.0101, 0.6569, 0.7427], ["O", 0.1452, 0.5725, 0.4187], ["Mg", 0.0366, 0.4397, 0.8364], ["Mg", 0.6545, 0.4568, 0.542], ["Mg", 0.4471, 0.5662, 0.6883], ["Mg", 0.9939, 0.5626, 0.5128], ["Mg", 0.9121, 0.0424, 0.0273], ["Mg", 0.9054, 0.8291, 0.5364], ["O", 0.6586, 0.8739, 0.6698], ["O", 0.5377, 0.0705, 0.9512], ["O", 0.4524, 0.1404, 0.2154], ["O", 0.0313, 0.713, 0.5768], ["Mg", 0.5274, 0.7406, 0.1959], ["O", 0.7691, 0.7116, 0.5261], ["O", 0.9725, 0.2027, 0.0383], ["O", 0.5332, 0.3532, 0.2529], ["Ga", 0.761, 0.646, 0.3806], ["Mg", 0.7625, 0.9936, 0.7248], ["O", 0.2783, 0.6193, 0.72], ["Mg", 0.5533, 0.9889, 0.2906], ["Mg", 0.538, 0.2197, 0.3704], ["Mg", 0.7511, 0.1113, 0.2189], ["O", 0.9949, 0.5006, 0.6804], ["Mg", 0.5511, 0.6593, 0.9085], ["Mg", 0.1738, 0.4289, 0.1608], ["O", 0.2268, 0.3178, 0.5419], ["Mg", 0.076, 0.208, 0.1783], ["O", 0.4441, 0.5167, 0.8643], ["O", 0.6589, 0.9624, 0.1692], ["O", 0.0708, 0.1231, 0.328], ["O", 0.8402, 0.6743, 0.0465], ["O", 0.6512, 0.3143, 0.8436], ["O", 0.7081, 0.1964, 0.0694], ["O", 0.4418, 0.7725, 0.8249], ["O", 0.1568, 0.8622, 0.7267], ["Mg", 0.4377, 0.4922, 0.037], ["Ga", 0.9303, 0.3656, 0.6267], ["Ga", 0.2596, 0.2937, 0.9655], ["O", 0.6628, 0.523, 0.3855], ["Mg", 0.4769, 0.4907, 0.3375], ["O", 0.9629, 0.3981, 0.4711], ["O", 0.2232, 0.269, 0.1195], ["Mg", 0.2592, 0.5287, 0.8625], ["Mg", 0.0047, 0.1054, 0.6183], ["O", 0.6261, 0.815, 0.9561], ["O", 0.8286, 0.2587, 0.2661], ["O", 0.5512, 0.608, 0.0769], ["O", 0.4023, 0.2202, 0.7404], ["Mg", 0.1413, 0.976, 0.3045], ["Mg", 0.961, 0.2546, 0.377], ["O", 0.8093, 0.4659, 0.1609], ["Mg", 0.6853, 0.1643, 0.9007], ["Mg", 0.2535, 0.1532, 0.472], ["Mg", 0.6679, 0.9643, 0.0038], ["Mg", 0.4865, 0.3556, 0.8233], ["Mg", 0.3384, 0.0292, 0.1997]]}, "run_times": ["r²SCAN and HSE06 on the channel's crystal in our DFT code (8 atoms): 8 s on 16 vCPUs (Intel Xeon).", "melt, quench and vibrations of the glass with PET-MAD, 6 runs (131 atoms): 2,876 to 3,607 s each on 4 vCPUs (AMD EPYC).", "r²SCAN relaxation of the glass in our DFT code, 6 runs (131 atoms): 133 to 671 s each on 16 vCPUs (AMD EPYC, Intel Xeon).", "levels of the glass in our DFT code, once with HSE06 and twice with dielectric-dependent PBE0, 6 runs (131 atoms): 381 to 1,175 s each on 16 vCPUs (AMD EPYC).", "melt and quench of the insulator on the channel with PET-MAD, 10 runs (303 atoms): 1,230 to 1,816 s each on 16 vCPUs (AMD EPYC, Intel Xeon).", "r²SCAN relaxation of the stack in our DFT code, 10 runs (399 atoms): 171 to 606 s each on 16 vCPUs (Intel Xeon)."]}